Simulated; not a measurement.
{"material": "Ir(001) on PbF₂(111) (fluorite structure)", "family": "metal films on oxides and halides", "design": {"metal": "Ir(001)", "substrate": "PbF2(111)"}, "interface": "Ir(001) on PbF₂(111) (fluorite structure)", "metal_structure": "fcc", "model": "A clean film on a clean face, at 0 K. It is strained to a common cell with at least six of its atoms to a layer, and never to a smaller one or a multiple of that, even where the two lattices match, so it usually meets the face at many different sites. The work of adhesion is the work to part them, or twice the metal's surface energy if that is less. The contact angle follows from it by the Young–Dupré equation.", "method": "r²SCAN+rVV10 with PAW at 450 eV, in the DFT code. The learned potential PET-MAD searched for the face's reconstruction and the film's placing, and DFT relaxed the lowest that it found, with the ceramic's lower half held and the film's outer layers rigid. There is no dipole correction. Each material's crystal and surface energy, and an insulator's band edges, were calculated once beforehand, and aren't among this design's timed runs.", "check_against_measurements": {"summary": "The work of adhesion was compared with published wetting, mostly read at second hand (Harding 1970, Ogino 1973, Li 1992, Gladkikh 2015, and others). Nearly all is of liquid drops, whose works were divided by 0.78, the median ratio of the liquids' measured tensions to the calculated surface energies. On 46 pairs, changes were 0.73 J/m² off, against 0.84 for predicting none, but changes of substrate alone were no better than predicting none, and Fe, Co and Ni on silica came out about 1 J/m² too low. So the least change is supported only for a change of metal. A single contact angle, fitted to all pairs, does better, at 0.60. Pairs that reacted in the laboratory were left out, though some are allowed here, such as Ti on MgO. The angle was not scored, and the height and the barrier are unchecked. Three pairs that were found later, on Y₂O₃ and BaTiO₃, were missed by 0.4 to 0.6 J/m², and leave those figures nearly as they are. Only 16 of the listed crystals were compared, so the rest are unchecked, as are films of Sb, Bi and compounds.", "properties": {"work of adhesion": {"bar": "missed, with an error in a change of 0.73 J/m² where at most 0.45 was allowed, and 73% of signs right where 80% were needed", "least_change_taken_as_resolved": "0.8 J/m²"}}, "failed": {"a work of adhesion's change between two substrates": "an error in a change of 0.68 J/m², against a bar of 0.45 and 0.60 for predicting no change"}}, "warnings": ["There is no spin–orbit coupling, which weakens the bonds of metallic bismuth, and lowers the conduction edge of a compound of lead or bismuth."], "work_of_adhesion_J_per_m2": 1.03, "work_to_part_J_per_m2": 1.03, "work_to_part_before_sides_relax_J_per_m2": 1.31, "work_to_part_by_PET_MAD_J_per_m2": 0.44, "given_back_as_sides_relax_J_per_m2": {"film": 0.03, "ceramic": 0.25}, "contact_angle_degrees": 135, "metal_surface_energy_J_per_m2": 3.55, "ceramic_surface_energy_mean_of_both_faces_J_per_m2": 0.38, "first_layer_above_highest_ceramic_atom_angstrom": 2.03, "first_layer_to_nearest_ceramic_atom": {"Ir–F": {"least_angstrom": 2.07, "mean_angstrom": 2.98, "film_atoms": 12, "film_atoms_near_the_least": 4, "near_means_within_angstrom": 0.35}, "Ir–Pb": {"least_angstrom": 3.05, "mean_angstrom": 3.37, "film_atoms": 12, "film_atoms_near_the_least": 6, "near_means_within_angstrom": 0.35}}, "in_the_top_angstrom_of_a_cell_of_the_bare_face": "1 F and 1 Pb", "area_angstrom2": 90.2, "film_principal_strains": [0.0461, -0.0231], "angle_as_laid_between_film_shortest_in_plane_bond_and_face_shortest_repeat_degrees": 0.0, "k_mesh": [3, 3, 1], "electron_barrier_with_HSE06_edges_eV": 3.0, "ceramic_HSE06_gap_on_its_mesh_eV": 5.75, "barrier_range_over_the_middle_atoms_eV": 0.28, "barrier_definition": "The bulk's HSE06 conduction edge, lined up on the electrostatic potential at the slab's middle atoms, less the slab's r²SCAN+rVV10 Fermi level. The range is the span of those atoms' line-ups. That span is between single sites of a thin, relaxed slab, and isn't the mean's error. In 173 test designs the innermost atoms alone moved the mean by at most about 0.25 eV.", "bulk_HSE06_and_r2SCAN_edges_seconds_on_16_CPUs": 18, "crystals": ["PbF₂ is indexed in Fm-3m, with a = 5.891 Å, as DFT relaxed it. It started from the Crystallography Open Database's entry 9014557, which PET-MAD relaxed first."], "structure_relaxed_by_PET_MAD": {"cell_angstrom": [[-4.165, 7.215, 0.0], [-8.331, -7.215, 0.0], [0.0, 0.0, 27.123]], "elements": ["F", "F", "F", "F", "F", "F", "Pb", "Pb", "Pb", "Pb", "Pb", "Pb", "F", "F", "F", "F", "F", "F", "F", "F", "F", "F", "F", "F", "Pb", "Pb", "Pb", "Pb", "Pb", "Pb", "F", "F", "F", "F", "F", "F", "F", "F", "F", "F", "F", "F", "Pb", "Pb", "Pb", "Pb", "Pb", "Pb", "F", "F", "F", "F", "F", "F", "Ir", "Ir", "Ir", "Ir", "Ir", "Ir", "Ir", "Ir", "Ir", "Ir", "Ir", "Ir", "Ir", "Ir", "Ir", "Ir", "Ir", "Ir", "Ir", "Ir", "Ir", "Ir", "Ir", "Ir", "Ir", "Ir", "Ir", "Ir", "Ir", "Ir", "Ir", "Ir", "Ir", "Ir", "Ir", "Ir", "Ir", "Ir", "Ir", "Ir", "Ir", "Ir", "Ir", "Ir", "Ir", "Ir", "Ir", "Ir"], "positions_angstrom": [[-4.167, 2.404, 5.5], [-10.415, -1.204, 5.5], [-2.084, -1.204, 5.5], [-8.332, -4.811, 5.5], [-6.25, -1.204, 5.5], [-8.332, 2.404, 5.5], [-6.252, 1.2, 6.155], [-4.17, 4.807, 6.155], [-4.17, -2.408, 6.155], [-2.087, 1.2, 6.155], [-8.335, -2.408, 6.155], [-10.418, 1.2, 6.155], [-8.332, -0.001, 7.05], [-6.249, 3.606, 7.05], [-6.249, -3.608, 7.05], [-4.167, -0.001, 7.05], [-2.084, 3.606, 7.05], [-4.166, 7.213, 7.05], [-6.25, 1.201, 8.611], [-4.167, 4.808, 8.611], [-4.167, -2.406, 8.611], [-2.085, 1.201, 8.611], [-8.333, -2.406, 8.611], [-10.416, 1.201, 8.611], [-8.331, 0.0, 9.525], [-6.248, 3.607, 9.525], [-6.248, -3.607, 9.525], [-4.165, 0.0, 9.525], [-2.083, 3.607, 9.525], [0.0, 0.0, 9.525], [-4.137, 2.465, 10.347], [-10.371, -1.179, 10.395], [-2.04, -1.239, 10.478], [-8.38, -4.85, 10.416], [-6.299, -1.268, 10.362], [-8.32, 2.442, 10.424], [-8.32, 0.085, 12.073], [-6.086, 3.508, 12.232], [-6.42, -3.741, 12.079], [-4.859, 0.4, 12.012], [-2.102, 3.788, 12.151], [-3.956, 7.136, 12.125], [-4.115, 2.367, 13.005], [-10.271, -1.118, 12.933], [-2.059, -1.251, 12.984], [-8.547, -4.965, 12.852], [-6.233, -1.269, 12.884], [-8.383, 2.61, 12.907], [-6.634, 1.026, 13.921], [-3.954, 5.008, 13.866], [-4.131, -2.229, 12.321], [-2.26, 1.042, 12.263], [-8.3, -2.621, 13.838], [-10.499, 1.411, 13.848], [-18.085, -1.736, 15.935], [-15.694, -0.535, 15.938], [-13.315, 0.674, 15.951], [-19.174, -5.352, 15.897], [-16.74, -4.09, 15.962], [-14.354, -2.955, 15.988], [-11.89, -1.726, 15.916], [-17.792, -7.761, 15.986], [-15.386, -6.533, 15.923], [-17.048, 1.882, 15.981], [-14.652, 3.018, 15.976], [-20.572, -2.927, 15.909], [-20.023, -1.122, 17.76], [-17.617, 0.067, 17.795], [-15.173, 1.259, 17.819], [-12.702, 2.472, 17.764], [-18.688, -3.548, 17.76], [-16.237, -2.323, 17.816], [-13.793, -1.138, 17.799], [-11.379, 0.044, 17.762], [-17.237, -5.949, 17.788], [-14.822, -4.758, 17.803], [-12.418, -3.526, 17.801], [-9.986, -2.347, 17.794], [-18.136, -1.737, 19.706], [-15.706, -0.534, 19.706], [-13.276, 0.668, 19.706], [-19.177, -5.344, 19.706], [-16.748, -4.142, 19.706], [-14.318, -2.939, 19.706], [-11.888, -1.737, 19.706], [-17.789, -7.749, 19.706], [-15.359, -6.546, 19.706], [-17.095, 1.871, 19.706], [-14.665, 3.073, 19.706], [-20.566, -2.939, 19.706], [-20.045, -1.136, 21.623], [-17.615, 0.067, 21.623], [-15.186, 1.269, 21.623], [-12.756, 2.472, 21.623], [-18.657, -3.54, 21.623], [-16.227, -2.338, 21.623], [-13.797, -1.136, 21.623], [-11.367, 0.067, 21.623], [-17.268, -5.945, 21.623], [-14.838, -4.743, 21.623], [-12.409, -3.54, 21.623], [-9.979, -2.338, 21.623]]}, "structure_relaxed_by_DFT": {"cell_angstrom": [[-4.165, 7.215, 0.0], [-8.331, -7.215, 0.0], [0.0, 0.0, 27.123]], "elements": ["F", "F", "F", "F", "F", "F", "Pb", "Pb", "Pb", "Pb", "Pb", "Pb", "F", "F", "F", "F", "F", "F", "F", "F", "F", "F", "F", "F", "Pb", "Pb", "Pb", "Pb", "Pb", "Pb", "F", "F", "F", "F", "F", "F", "F", "F", "F", "F", "F", "F", "Pb", "Pb", "Pb", "Pb", "Pb", "Pb", "F", "F", "F", "F", "F", "F", "Ir", "Ir", "Ir", "Ir", "Ir", "Ir", "Ir", "Ir", "Ir", "Ir", "Ir", "Ir", "Ir", "Ir", "Ir", "Ir", "Ir", "Ir", "Ir", "Ir", "Ir", "Ir", "Ir", "Ir", "Ir", "Ir", "Ir", "Ir", "Ir", "Ir", "Ir", "Ir", "Ir", "Ir", "Ir", "Ir", "Ir", "Ir", "Ir", "Ir", "Ir", "Ir", "Ir", "Ir", "Ir", "Ir", "Ir", "Ir"], "positions_angstrom": [[-4.167, 2.404, 5.5], [-10.415, -1.204, 5.5], [-2.084, -1.204, 5.5], [-8.332, -4.811, 5.5], [-6.25, -1.204, 5.5], [-8.332, 2.404, 5.5], [-6.252, 1.2, 6.155], [-4.17, 4.807, 6.155], [-4.17, -2.408, 6.155], [-2.087, 1.2, 6.155], [-8.335, -2.408, 6.155], [-10.418, 1.2, 6.155], [-8.332, -0.001, 7.05], [-6.249, 3.606, 7.05], [-6.249, -3.608, 7.05], [-4.167, -0.001, 7.05], [-2.084, 3.606, 7.05], [-4.166, 7.213, 7.05], [-6.25, 1.201, 8.611], [-4.167, 4.808, 8.611], [-4.167, -2.406, 8.611], [-2.085, 1.201, 8.611], [-8.333, -2.406, 8.611], [-10.416, 1.201, 8.611], [-8.331, 0.0, 9.525], [-6.248, 3.607, 9.525], [-6.248, -3.607, 9.525], [-4.165, 0.0, 9.525], [-2.083, 3.607, 9.525], [0.0, 0.0, 9.525], [-4.142, 2.49, 10.38], [-10.375, -1.189, 10.395], [-2.031, -1.242, 10.421], [-8.374, -4.836, 10.411], [-6.308, -1.268, 10.353], [-8.325, 2.428, 10.43], [-8.322, 0.053, 12.054], [-6.099, 3.51, 12.194], [-6.415, -3.732, 12.065], [-4.858, 0.397, 11.964], [-2.12, 3.789, 12.142], [-3.965, 7.142, 12.1], [-4.105, 2.383, 12.922], [-10.266, -1.105, 12.937], [-2.076, -1.212, 12.927], [-8.554, -4.968, 12.849], [-6.209, -1.278, 12.872], [-8.367, 2.637, 12.896], [-6.618, 1.028, 13.847], [-4.018, 5.027, 13.794], [-4.127, -2.233, 12.181], [-2.262, 1.055, 12.139], [-8.291, -2.622, 13.76], [-10.507, 1.414, 13.777], [-18.106, -1.736, 15.886], [-15.695, -0.543, 15.873], [-13.302, 0.665, 15.892], [-19.184, -5.355, 15.826], [-16.743, -4.119, 15.906], [-14.356, -2.965, 15.926], [-11.872, -1.763, 15.832], [-17.791, -7.767, 15.928], [-15.395, -6.533, 15.838], [-17.055, 1.877, 15.912], [-14.663, 3.033, 15.921], [-20.564, -2.932, 15.828], [-20.029, -1.129, 17.677], [-17.621, 0.059, 17.708], [-15.173, 1.246, 17.721], [-12.716, 2.471, 17.671], [-18.684, -3.556, 17.676], [-16.245, -2.327, 17.714], [-13.793, -1.141, 17.703], [-11.382, 0.045, 17.672], [-17.25, -5.954, 17.697], [-14.822, -4.767, 17.717], [-12.426, -3.534, 17.709], [-9.995, -2.349, 17.702], [-18.136, -1.744, 19.619], [-15.706, -0.541, 19.619], [-13.276, 0.661, 19.619], [-19.177, -5.351, 19.619], [-16.747, -4.148, 19.619], [-14.317, -2.946, 19.619], [-11.888, -1.744, 19.619], [-17.788, -7.756, 19.619], [-15.359, -6.553, 19.619], [-17.094, 1.864, 19.619], [-14.664, 3.066, 19.619], [-20.565, -2.946, 19.619], [-20.045, -1.142, 21.536], [-17.615, 0.06, 21.536], [-15.185, 1.262, 21.536], [-12.755, 2.465, 21.536], [-18.656, -3.547, 21.536], [-16.226, -2.345, 21.536], [-13.797, -1.142, 21.536], [-11.367, 0.06, 21.536], [-17.268, -5.952, 21.536], [-14.838, -4.75, 21.536], [-12.408, -3.547, 21.536], [-9.978, -2.345, 21.536]]}, "notes_on_the_results": {"warnings": ["The ceramic's top, from which the height is taken, is at its highest F, and 0.30 Å above the bare face's. Of the atoms in its outer 1 Å, 4 of 6 F have risen by 0.21 to 0.30 Å and 2 of 6 F have sunk by 1.37 to 1.41 Å. The rest have kept their heights within 0.1 Å.", "The ceramic itself would cleave for less than the work of adhesion, at 0.75 J/m².", "In every placing that PET-MAD tried, some atom left its layer, so this interface is not abrupt."]}, "run_times": ["search of a film's placings with PET-MAD (102 atoms): 87 s on 16 vCPUs (Intel Xeon).", "r²SCAN+rVV10 relaxation of a slab, 5 runs (48 to 102 atoms): 35 to 313 s each on 16 vCPUs (AMD EPYC).", "r²SCAN+rVV10 levels of a slab (102 atoms): 76 s on 16 vCPUs (AMD EPYC)."]}